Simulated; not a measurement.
{"formula": "NaBa4CuO4(CO3)2", "space_group": "I-42m", "property": "Bader charges", "method": {"name": "r²SCAN, with Bader's analysis of the density", "program": "our DFT code", "known_error": "In our tests on over 100 crystals, our DFT code's and VASP's mean charges of an element differed by 0.01 e in the median, and by about 0.3 e at most, in perchlorates, where our DFT code's match a calculation with all the electrons."}, "notes": ["Sites are numbered by element in the order of the structure's list, and are given only where an element's atoms differ by 0.05 e or more.", "A Bader charge is not an oxidation state: in a salt it's usually smaller, and in an alloy it also counts how the atoms share the space.", "Our own script averages the atoms' charges, and gives any maximum of the density on a bond between two like atoms of a non-metal or metalloid to those atoms.", "The remaining notes are on the crystal's structure and ground state.", "In our tests on oxides and fluorides of Cu or Ag that is beyond divalent, the gap in r²SCAN was typically 45 to 65% narrower than HSE06's, which may itself be too wide."], "values": {"mean_charges_e": {"Na": 0.87, "Ba": 1.6, "Cu": 1.16, "C": 2.34, "O": -1.31}, "charges_of_unlike_sites_e": {"O1": -1.35, "O2": -1.35, "O3": -1.25}, "mean_basin_volumes_Å3": {"Na": 7.0, "Ba": 23.6, "Cu": 11.4, "C": 2.9, "O": 14.3}}, "structure": {"cell": {"a": 5.826, "c": 15.427}, "sites": [["Na", "2a", 0, 0, 0], ["Ba", "8h", 0, 0.5, 0.1173], ["Cu", "2b", 0, 0, 0.5], ["C", "4e", 0, 0, 0.2322], ["O", "4e", 0, 0, 0.148], ["O", "8i", 0.1367, 0.1367, 0.2722], ["O", "8i", 0.2229, 0.2229, 0.5024]], "relaxed_in": "r²SCAN", "starting_structure": "a calculated one from the Materials Project"}, "ground_state": {"method": "r²SCAN", "program": "our DFT code", "energy_above_hull_meV_per_atom": 0, "magnetic_order": "none"}, "run_times": {"this_property": ["Our DFT code, r²SCAN single point with Bader charges (18 atoms, 147 k-points): 47 s on 4 vCPUs (AMD EPYC)."]}}